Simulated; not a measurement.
{"formula": "Ba3Ti2O7", "space_group": "Fmm2", "property": "vacancy", "of": {"defect": "O vacancy", "site": ["O", "4a", 0, 0, 0.5147], "charge": 0}, "method": {"name": "r²SCAN supercell, relaxed in a fixed cell", "program": "dft", "known_error": "In 25 pure metals the vacancy's energy was 0.3 eV from the measured one on average and up to 1.1 eV off, and O's in twelve oxides 0.8 eV and up to 1.9; no alloy or metallic compound was checked, and of magnetic compounds only two oxides, whose O vacancies were 0.3 and 0.9 eV too high."}, "notes": ["Those differ slightly, which adds to the error of any difference between the runs, and can by itself fail a check.", "It is in a supercell of 108 atoms that repeats every 12.1 Å.", "In the compound the chemical potential of O is at most its element's, and wherever it is lower, the vacancy costs less by as much.", "Only the neutral defect was calculated, though in a crystal with a gap a charged one may cost less.", "An element's sites are numbered in the order in which the structure lists them.", "The remaining notes are on the crystal's structure and ground state.", "The gap in r²SCAN is typically 20 to 30% too narrow, by our tests."], "structure": {"cell": {"a": 5.697, "b": 21.234, "c": 5.714}, "sites": [["Ba", "4a", 0, 0, 0], ["Ba", "8c", 0, 0.1835, 0.0014], ["Ti", "8c", 0, 0.095, 0.4882], ["O", "4a", 0, 0, 0.5147], ["O", "8c", 0, 0.1861, 0.5142], ["O", "16e", 0.245, 0.0945, 0.2659]], "relaxed_in": "r²SCAN", "starting_structure": "a calculated one from the Materials Project"}, "values": {"formation_energy_with_its_atom_put_in_its_element_eV": 5.28, "the_same_with_no_atom_moved_eV": 6.5, "element_as": "O₂ molecules", "change_of_net_moment_muB": 0.0}, "ground_state": {"method": "r²SCAN", "program": "dft", "energy_above_hull_meV_per_atom": 5, "magnetic_order": "none"}, "notes_on_the_results": {"notes": ["Of the sites that DFT relaxed, the cheapest is O1.", "Relaxing moves the nearest atoms: 2 Ti by 0.27 Å outwards.", "The crystal's gap in r²SCAN is 2.77 eV, and the vacancy leaves 2.0 electrons in levels about 0.2 eV under the conduction band. In so small a cell, the vacancy's energy can lie 0.5 eV from a lone one's.", "A learned potential (PET-OMat) gave DFT its first guesses, and found no other low minimum by pushing the atoms around this vacancy. From the undistorted crystal, DFT reached the same energy. Also relaxed: O3, 0.40 eV higher (its largest move is Ti's 0.32 Å and its highest filled level lies about 2.6 eV above the valence band); O2, 0.64 eV higher (its largest move is Ti's 0.29 Å and its highest filled level lies about 2.6 eV above the valence band)."]}, "run_times": {"this_property": ["The learned potential PET-OMat, relaxations of a supercell with a vacancy (107 atoms, 3 defect positions): 39 s on 16 vCPUs (Intel Xeon).", "r²SCAN relaxation in a fixed cell, 7 runs (9 k-points): from 77 s (108 atoms, 6 steps) to 5.2 min (107 atoms, spin-polarised, 10 steps) on 16 vCPUs (AMD EPYC), summing to 18 min.", "r²SCAN single point, 14 runs (107 atoms): from 48 s (9 k-points) to 3.1 min (9 k-points, spin-polarised) on 16 vCPUs (AMD EPYC), summing to 25 min.", "r²SCAN single point, 2 runs (12 atoms): 13 s (81 k-points) and 18 s (144 k-points) on 4 vCPUs (AMD EPYC).", "r²SCAN relaxation in a fixed cell (107 atoms, 9 k-points, spin-polarised, 5 steps): 23 min on 16 vCPUs (AMD EPYC).", "Together these used 18 vCPU-hours.", "Its runs, timed or not, include those on the perfect crystal, but not any shared ones behind its element's energy."]}}